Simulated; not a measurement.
{"material": "HfO2 with Ca on 3.12% of the cation sites and Ta on 6.25% of the cation sites, stress-free", "series": ["Fluorite oxides with 1 Ca on cation sites and 2 Ta on cation sites, in a cell of 32 formula units, stress-free: the host changes", "HfO2 with 1 X on cation sites and 2 Ta on cation sites, in a cell of 32 formula units, stress-free: the element X changes", "HfO2 with n Ca on cation sites and 2n Ta on cation sites, in a cell of 32 formula units, stress-free: the number n changes"], "method": "Plane-wave PAW DFT in our DFT code, with static nuclei, in a neutral periodic cell of 32 formula units, Hf29Ta2CaO64. Structures were searched with the learned potential PET-MAD, which also proposed the steps, and relaxed on r²SCAN+rVV10's forces at the k-point (¼, ¼, ¼). Values in r²SCAN, PBEsol and LDA are each relaxed again in that functional, on its own lattice, and HSE06's are single points on the r²SCAN+rVV10 structures. Energies, gaps and charges are taken on four k-points that include Γ, after a search for lower electronic states, which also tries spin in the main method, and in the others if the gap is narrow. A gap is between the last filled and the first empty level there, a defect's included. The smooth cutoff is centred at 570 eV, or 510 eV in HSE06. The cell's edges are free and its angles held. The polar phase's long axis is a, its polar and spacer layers alternate along b, and its polar axis is c. Space groups are those of the pure oxides. The starting state was tested for a plateau by relaxing its atoms further, towards 0.001 eV/Å, and then its cell if they moved, and any fall of over 0.5 meV per formula unit was kept. The reversed states and any minimum on a route weren't tested so. The cations are in one fixed quasi-random arrangement. Coordinations are Hoppe's effective ones, with their weighted bond lengths. The dopants' and vacancies' sites aren't searched again in the reversed state, so it can differ in energy. Uniform reversal is a climbing elastic band on which the rows of anions along c are held in step, as is the ions' net shift along a and b. The atoms are otherwise free. A barrier is its top over the starting state. That top wasn't tested for a second unstable direction, so a lower way may lie beside it. The polarisation is half the charge that a reversal moves along c, by Berry phases. Those phases, and the images' and the reversed state's energies, are at (¼, ¼, ¼). The steepest slope is the field along c at which the band's own path would run downhill throughout. Nothing is relaxed in a field, so it only estimates the intrinsic coercive field. Real films switch by nuclei and moving walls, at lower fields. The free path holds no atoms, and its barrier depends on the cell's size. It was searched with PET-MAD, on which its way between the saddles rests. The other methods have only the saddle that is highest in the main one.", "known_errors": ["The checks against measurements give mean differences, for r²SCAN+rVV10 unless another method is named. Our marks were set beforehand. A value's is in brackets, and changes between compositions or stresses have to be within 50% of their size, with 80% going the right way.", "The polarisation by the tetragonal route, against spontaneous ones inferred from Y-doped HfO2 films: 12% off on 3 values (mark 20%). This met our marks.", "That polarisation, against √3 times the remanent one of (111) HfO2 films with Ce, Y or Zr: 2.1 times as large on 5 values (mark 20%); the changes are 46% off; 2 of 2 go the right way. This missed our marks. A remanent value counts only the part of a film that is polar and switches.", "The steepest slope of a uniform reversal's energy against its polarisation, on the route where it's least, against the coercive fields along c of (111) HfO2 films with Ce, Y or Zr: 7.7 times as large on 5 values (mark 50%). This missed our marks. Films switch by nuclei and moving walls.", "Barriers have no measured values. Other dopants weren't checked, nor the effects of vacancies or strain.", "VASP's r²SCAN+rVV10 differs by 4% on 22 barriers (of 74 meV per formula unit on average).", "In undoped crystals, on 24 barriers (of 106 meV per formula unit on average), the differences from the RPA are 5% for r²SCAN+rVV10, 7% for r²SCAN, 5% for PBEsol, 9% for LDA and 12% for HSE06.", "The free path is searched twice, the second time harder, and the lower sound one is kept. ", "Our DFT code warns that the Berry phases' mesh is coarse, but 2×2×4 k-points changed 15 polarisations by 0.3% at most.", "Another quasi-random arrangement of the dopants changed 48 uniform barriers by 11% on average, and 37 meV per formula unit at most."], "starting_state": {"r²SCAN+rVV10": {"a_b_c_A": [5.233, 5.016, 5.046], "volume_per_cation_site_A3": 33.11, "by_element": {"Ta": {"coordination": 6.7, "bond_A": 2.048, "bader_charge_e": 3.04}, "Hf": {"coordination": 6.7, "bond_A": 2.13, "bader_charge_e": 2.73}, "Ca": {"coordination": 6.8, "bond_A": 2.292, "bader_charge_e": 1.58}, "O": {"coordination": 3.4, "bond_A": 2.125, "bader_charge_e": -1.36}}, "mean_anion_shifts_from_fluorite_A": {"tetragonal_along_a": 0.352, "polar_along_c": 0.287, "antipolar_along_c": 0.287}}, "gap_eV": {"r²SCAN+rVV10": 4.19, "HSE06": 5.33}}, "uniform_reversal": {"by the tetragonal structure": {"motion": "The threefold oxygens go back through their fluorite sites, and the same layers end polar.", "barrier_meV_per_formula_unit": {"r²SCAN+rVV10": 75.3, "r²SCAN": 73.6, "PBEsol": 70.4, "LDA": 69.7, "HSE06": 68.9}, "polarisation_uC_per_cm2": {"r²SCAN+rVV10": 54.2, "r²SCAN": 52.0, "PBEsol": 54.4, "LDA": 56.9}, "steepest_slope_as_a_field_there_and_back_MV_per_cm": {"r²SCAN+rVV10": [17.3, 17.6], "r²SCAN": [16.4, 16.2], "PBEsol": [17.1, 17.3], "LDA": [17.2, 17.5]}, "reversed_state's_energy_meV_per_formula_unit": {"r²SCAN+rVV10": -4.0, "r²SCAN": -4.1, "PBEsol": -3.8, "LDA": -3.8}, "r²SCAN+rVV10": {"band": "It began as a straight one by the undistorted tetragonal structure, since a band by way of the relaxed tetragonal minimum was higher.", "anions'_mean_travel_against_the_cations_A": 0.574, "effective_charge_of_an_anion_over_that_travel_e": -1.95, "images": {"charge_switched_uC_per_cm2": [0.0, 7.1, 13.9, 21.2, 29.1, 36.6, 53.7, 69.5, 78.6, 86.9, 94.1, 101.1, 108.3], "energy_meV_per_formula_unit": [0.0, 9.1, 31.1, 55.7, 71.7, 75.3, 71.6, 75.1, 70.4, 52.7, 27.3, 5.1, -4.0], "largest_force_left_eV_per_A": 0.03}}, "top": {"r²SCAN+rVV10": {"a_b_c_A": [5.206, 5.052, 5.05], "volume_per_cation_site_A3": 33.21, "by_element": {"Ta": {"coordination": 5.6, "bond_A": 2.0, "bader_charge_e": 3.03}, "Hf": {"coordination": 6.4, "bond_A": 2.126, "bader_charge_e": 2.74}, "Ca": {"coordination": 7.4, "bond_A": 2.329, "bader_charge_e": 1.59}, "O": {"coordination": 3.1, "bond_A": 2.12, "bader_charge_e": -1.36}}, "mean_anion_shifts_from_fluorite_A": {"tetragonal_along_a": 0.289, "polar_along_c": 0.085, "antipolar_along_c": 0.061}}, "gap_eV": {"r²SCAN+rVV10": 4.42, "HSE06": 5.58}}}, "with the layers changing roles": {"motion": "The spacer layers turn polar as the polar ones turn into spacers. Halfway is the Pbcn structure, or the tetragonal one where the antipolar shift vanishes.", "barrier_meV_per_formula_unit": {"r²SCAN+rVV10": 83.0, "r²SCAN": 55.2, "PBEsol": 80.3, "LDA": 126.5, "HSE06": 42.2}, "HSE06_along_the_band": {"about": "The r²SCAN+rVV10 top is image 4, where the start is 0. HSE06 was run on each inner image whose r²SCAN+rVV10 energy over the start is positive and exceeds 80% of HSE06's at that top, and its highest counts as its top. Its own path wasn't relaxed.", "energy_by_image_meV_per_formula_unit": {"2": 30.5, "3": 42.2, "4": 37.2, "5": 13.5, "6": -7.4, "7": 10.2, "8": 32.3, "9": 37.7, "10": 27.3}}, "another_way": "In r²SCAN+rVV10 this band keeps an antipolar shift halfway, as the Pbcn structure does. A second band to the same state, begun by the tetragonal structure, has a barrier of 75.9 meV per formula unit. So this route's other values aren't for the lowest way to that state.", "polarisation_uC_per_cm2": {"r²SCAN+rVV10": 54.2, "r²SCAN": 52.1, "PBEsol": 54.4, "LDA": 56.9}, "steepest_slope_as_a_field_there_and_back_MV_per_cm": {"r²SCAN+rVV10": [15.3, 14.4], "r²SCAN": [14.7, 19.1], "PBEsol": [14.9, 13.7], "LDA": [18.9, 18.7]}, "reversed_state's_energy_meV_per_formula_unit": {"r²SCAN+rVV10": -0.1, "r²SCAN": -0.2, "PBEsol": -0.1, "LDA": 0.1}, "antipolar_shift_near_halfway_A": {"r²SCAN+rVV10": 0.4, "r²SCAN": 0.4, "PBEsol": 0.4, "LDA": 0.39}, "r²SCAN+rVV10": {"anions'_mean_travel_against_the_cations_A": 0.574, "effective_charge_of_an_anion_over_that_travel_e": -1.95, "images": {"charge_switched_uC_per_cm2": [0.0, 10.2, 21.7, 31.9, 41.3, 49.5, 54.2, 59.3, 68.2, 76.6, 87.0, 98.3, 108.4], "energy_meV_per_formula_unit": [0.0, 15.8, 51.3, 75.3, 83.1, 73.5, 62.8, 71.5, 79.7, 72.5, 48.7, 15.6, -0.1], "largest_force_left_eV_per_A": 0.04}}, "top": {"r²SCAN+rVV10": {"a_b_c_A": [5.522, 4.987, 5.125], "volume_per_cation_site_A3": 35.28, "by_element": {"Ta": {"coordination": 5.8, "bond_A": 2.003, "bader_charge_e": 3.05}, "Hf": {"coordination": 5.8, "bond_A": 2.085, "bader_charge_e": 2.74}, "Ca": {"coordination": 6.2, "bond_A": 2.287, "bader_charge_e": 1.59}, "O": {"coordination": 2.9, "bond_A": 2.082, "bader_charge_e": -1.36}}, "mean_anion_shifts_from_fluorite_A": {"tetragonal_along_a": 0.488, "polar_along_c": 0.078, "antipolar_along_c": 0.32}}, "gap_eV": {"r²SCAN+rVV10": 4.64, "HSE06": 5.8}}}, "across the cation planes": {"motion": "The threefold oxygens go on through a plane of cations, by the Pbcm structure. That moves charge the opposite way to the other two routes.", "barrier_meV_per_formula_unit": {"r²SCAN+rVV10": 163.6, "r²SCAN": 176.3, "PBEsol": 163.7, "LDA": 161.1, "HSE06": 193.1}, "polarisation_uC_per_cm2": {"r²SCAN+rVV10": 67.9, "r²SCAN": 69.3, "PBEsol": 67.7, "LDA": 67.3}, "steepest_slope_as_a_field_there_and_back_MV_per_cm": {"r²SCAN+rVV10": [18.0, 18.3], "r²SCAN": [19.2, 20.0], "PBEsol": [19.2, 20.0], "LDA": [19.2, 19.7]}, "reversed_state's_energy_meV_per_formula_unit": {"r²SCAN+rVV10": -0.1, "r²SCAN": -0.2, "PBEsol": -0.1, "LDA": 0.1}, "r²SCAN+rVV10": {"anions'_mean_travel_against_the_cations_A": 0.688, "effective_charge_of_an_anion_over_that_travel_e": -2.04, "images": {"charge_switched_uC_per_cm2": [0.0, 8.2, 19.5, 33.8, 50.3, 68.3, 86.3, 102.7, 116.7, 127.7, 135.7], "energy_meV_per_formula_unit": [0.0, 11.0, 46.9, 99.2, 145.3, 163.6, 145.0, 98.5, 46.0, 10.8, -0.1], "largest_force_left_eV_per_A": 0.03}}, "top": {"r²SCAN+rVV10": {"a_b_c_A": [5.259, 4.967, 4.956], "volume_per_cation_site_A3": 32.36, "by_element": {"Ta": {"coordination": 5.8, "bond_A": 2.002, "bader_charge_e": 3.02}, "Hf": {"coordination": 6.2, "bond_A": 2.117, "bader_charge_e": 2.72}, "Ca": {"coordination": 6.4, "bond_A": 2.292, "bader_charge_e": 1.58}, "O": {"coordination": 3.1, "bond_A": 2.098, "bader_charge_e": -1.35}}, "mean_anion_shifts_from_fluorite_A": {"tetragonal_along_a": 0.368, "polar_along_c": 0.624, "antipolar_along_c": 0.624}}, "gap_eV": {"r²SCAN+rVV10": 4.24, "HSE06": 5.32}}}}, "easiest_uniform_route": {"r²SCAN+rVV10": "by the tetragonal structure or with the layers changing roles (within 2 meV)", "r²SCAN": "with the layers changing roles", "note": "r²SCAN+rVV10 counts the second band with the layers changing roles. The other methods have only the first bands."}, "lowest_free_path_found": {"search": "PET-MAD relaxed 14 paths, towards 3 reversed states. The one that was kept, by its r²SCAN+rVV10 top, began as the route across the cation planes, taken by single rows of oxygen. It has 4 high summits in PET-MAD, of which r²SCAN+rVV10 refined 1. No path began from the second, lower band with the layers changing roles, which might have led to a lower one.", "barrier_meV_per_formula_unit": {"r²SCAN+rVV10": 57.3, "PBEsol": 56.2, "LDA": 55.9}, "PET-MAD": {"deepest_well_on_the_way_under_both_polar_states_meV_per_formula_unit": 11}, "r²SCAN+rVV10": {"barrier_eV_per_cell": 1.83, "barrier_over_the_lowest_uniform_one": 0.76, "rows_of_oxygen_at_the_top": {"under a fifth of the way": 5, "on their way": 3, "over four fifths of the way": 0}}, "top": {"r²SCAN+rVV10": {"a_b_c_A": [5.226, 4.99, 5.044], "volume_per_cation_site_A3": 32.88, "by_element": {"Ta": {"coordination": 6.6, "bond_A": 2.044, "bader_charge_e": 3.04}, "Hf": {"coordination": 6.6, "bond_A": 2.128, "bader_charge_e": 2.73}, "Ca": {"coordination": 6.8, "bond_A": 2.287, "bader_charge_e": 1.58}, "O": {"coordination": 3.3, "bond_A": 2.121, "bader_charge_e": -1.35}}, "mean_anion_shifts_from_fluorite_A": {"tetragonal_along_a": 0.35, "polar_along_c": 0.448, "antipolar_along_c": 0.451}}, "gap_eV": {"r²SCAN+rVV10": 4.26, "HSE06": 5.41}}}, "changes": {"from": "HfO2, stress-free", "the barrier to uniform reversal by the tetragonal structure, in meV per formula unit": {"r²SCAN+rVV10": -10.3, "r²SCAN": -11.0, "PBEsol": -9.4, "LDA": -9.2, "HSE06": -11.3, "methods_agree_on_the_sign": "yes"}, "the barrier to uniform reversal with the layers changing roles, in meV per formula unit": {"r²SCAN+rVV10": -9.8, "r²SCAN": -10.3, "PBEsol": -10.0, "LDA": -8.1, "HSE06": -9.8, "methods_agree_on_the_sign": "yes"}, "the barrier to uniform reversal across the cation planes, in meV per formula unit": {"r²SCAN+rVV10": -4.1, "r²SCAN": -5.7, "PBEsol": -6.8, "LDA": -5.1, "HSE06": -7.0, "methods_agree_on_the_sign": "yes"}, "the barrier on the lowest free path found, in meV per formula unit": {"r²SCAN+rVV10": -3.6, "PBEsol": -3.8, "LDA": -3.8, "methods_agree_on_the_sign": "yes"}, "the polarisation that reverses by the tetragonal structure, in μC/cm²": {"r²SCAN+rVV10": 0.3, "r²SCAN": -0.2, "PBEsol": 0.0, "LDA": 0.0, "methods_agree_on_the_sign": "too close to tell"}, "the polarisation that reverses across the cation planes, in μC/cm²": {"r²SCAN+rVV10": -0.3, "r²SCAN": 0.0, "PBEsol": 0.0, "LDA": -0.1, "methods_agree_on_the_sign": "too close to tell"}}, "r²SCAN+rVV10_structure_at_the_top_by_the_tetragonal_structure": {"cell_A": [[10.412, 0.0, 0.0], [0.0, 10.105, 0.0], [0.0, 0.0, 10.101]], "fractional_positions": {"Ta": "0.0067 0.0014 0.0130; 0.5068 0.5093 0.5045", "Hf": "0.0020 0.0001 0.5154; 0.0012 0.2511 0.2677; 0.9898 0.2506 0.7660; 0.0078 0.4999 0.0173; 0.0042 0.5017 0.5120; 0.9958 0.7445 0.2611; 0.9973 0.7445 0.7634; 0.2481 0.0017 0.2664; 0.2475 0.9982 0.7635; 0.2565 0.2540 0.0199; 0.2475 0.2435 0.5134; 0.2442 0.4961 0.7663; 0.2550 0.7442 0.0148; 0.2500 0.7466 0.5104; 0.5066 0.0022 0.0112; 0.5071 0.0048 0.5104; 0.4965 0.2489 0.2602; 0.4868 0.2498 0.7598; 0.5027 0.4977 0.0182; 0.4915 0.7509 0.2620; 0.4921 0.7448 0.7619; 0.7496 0.9983 0.2632; 0.7406 0.0074 0.7605; 0.7516 0.2526 0.0121; 0.7534 0.2491 0.5097; 0.7518 0.4987 0.2622; 0.7422 0.5056 0.7647; 0.7485 0.7466 0.0155; 0.7574 0.7516 0.5136", "Ca": "0.2472 0.5021 0.2675", "O": "0.1553 0.1292 0.1393; 0.1026 0.1206 0.3894; 0.1441 0.1311 0.6447; 0.0918 0.1223 0.8933; 0.0979 0.3753 0.1459; 0.1403 0.3696 0.4113; 0.0820 0.3920 0.6632; 0.1531 0.3765 0.9030; 0.1342 0.6437 0.1345; 0.1002 0.6336 0.3970; 0.1514 0.6313 0.6427; 0.1008 0.6234 0.8867; 0.0850 0.8956 0.1519; 0.1545 0.8793 0.3983; 0.0932 0.8838 0.6527; 0.1594 0.8851 0.9073; 0.4045 0.1136 0.1437; 0.3536 0.1308 0.3869; 0.3957 0.1072 0.6420; 0.3465 0.1257 0.8900; 0.3650 0.3628 0.1426; 0.4132 0.3744 0.4107; 0.3290 0.3492 0.6591; 0.4028 0.3768 0.8938; 0.4009 0.6275 0.1327; 0.3686 0.6297 0.4019; 0.4053 0.5998 0.6431; 0.3491 0.6260 0.8844; 0.3393 0.8638 0.1542; 0.4032 0.8791 0.3979; 0.3396 0.8518 0.6572; 0.4098 0.8710 0.8996; 0.6546 0.1294 0.1413; 0.6051 0.1343 0.3911; 0.6439 0.1385 0.6408; 0.5977 0.1329 0.8891; 0.6055 0.3814 0.1515; 0.6551 0.3925 0.4085; 0.5775 0.3943 0.6486; 0.6528 0.3836 0.8992; 0.6477 0.6287 0.1437; 0.6042 0.6307 0.3913; 0.6478 0.6337 0.6375; 0.5995 0.6303 0.8915; 0.5937 0.8827 0.1498; 0.6556 0.8841 0.4014; 0.5911 0.8873 0.6524; 0.6627 0.8866 0.9023; 0.9097 0.1092 0.1392; 0.8532 0.1232 0.3879; 0.8942 0.1210 0.6399; 0.8481 0.1195 0.8932; 0.8488 0.3571 0.1546; 0.8990 0.3716 0.3987; 0.8335 0.3650 0.6545; 0.9015 0.3707 0.9029; 0.8941 0.6102 0.1435; 0.8527 0.6238 0.3903; 0.8977 0.6207 0.6408; 0.8495 0.6274 0.8885; 0.8414 0.8582 0.1541; 0.9044 0.8703 0.4002; 0.8434 0.8687 0.6547; 0.9175 0.8714 0.9091"}}, "run_times": ["tighter r²SCAN+rVV10 relaxations of the phases in our DFT code, 15 runs (96 atoms): 63 to 103 s each on 8 vCPUs (AMD EPYC 9755, Intel Xeon 6975P-C).", "one route's r²SCAN+rVV10 relaxations and elastic bands in our DFT code, with starts and steps from PET-MAD, 5 runs (96 atoms): 610 to 1,696 s each on 8 vCPUs (AMD EPYC 9755).", "a search for paths with PET-MAD, and its r²SCAN+rVV10 saddles in our DFT code, 2 runs (96 atoms): 1,231 to 1,539 s each on 16 vCPUs (Intel Xeon 6975P-C).", "r²SCAN+rVV10 single points in our DFT code, with a search for lower electronic states and Bader charges (96 atoms): 2,297 s on 8 vCPUs (AMD EPYC 9755).", "the phases, bands and saddle relaxed again in r²SCAN, in our DFT code, with steps from PET-MAD (96 atoms): 2,533 s on 8 vCPUs (AMD EPYC 9755).", "tighter r²SCAN relaxations of the phases in our DFT code (96 atoms): 399 s on 8 vCPUs (AMD EPYC 9755).", "r²SCAN single points in our DFT code, with a search for lower electronic states (96 atoms): 1,232 s on 8 vCPUs (AMD EPYC 9755).", "the phases, bands and saddle relaxed again in PBEsol, in our DFT code, with steps from PET-MAD (96 atoms): 1,775 s on 8 vCPUs (AMD EPYC 9755).", "tighter PBEsol relaxations of the phases in our DFT code (96 atoms): 269 s on 8 vCPUs (AMD EPYC 9755).", "PBEsol single points in our DFT code, with a search for lower electronic states (96 atoms): 292 s on 8 vCPUs (AMD EPYC 9755).", "the phases, bands and saddle relaxed again in LDA, in our DFT code, with steps from PET-MAD (96 atoms): 1,959 s on 8 vCPUs (AMD EPYC 9755).", "tighter LDA relaxations of the phases in our DFT code (96 atoms): 246 s on 8 vCPUs (AMD EPYC 9755).", "LDA single points in our DFT code, with a search for lower electronic states (96 atoms): 218 s on 8 vCPUs (AMD EPYC 9755).", "HSE06 single points in our DFT code, with a search for lower electronic states, 2 runs (96 atoms): 81 to 87 s each on one H100.", "r²SCAN+rVV10 single points in our DFT code, with a search for lower electronic states and Berry phases (96 atoms): 3,628 s on 8 vCPUs (AMD EPYC 9755).", "r²SCAN single points in our DFT code, with a search for lower electronic states and Berry phases (96 atoms): 2,707 s on 8 vCPUs (AMD EPYC 9755).", "PBEsol single points in our DFT code, with a search for lower electronic states and Berry phases (96 atoms): 901 s on 8 vCPUs (AMD EPYC 9755).", "LDA single points in our DFT code, with a search for lower electronic states and Berry phases (96 atoms): 669 s on 8 vCPUs (AMD EPYC 9755).", "r²SCAN+rVV10 single points in our DFT code, with a search for lower electronic states, 3 runs (96 atoms): 266 to 427 s each on 8 vCPUs (AMD EPYC 9755)."]}